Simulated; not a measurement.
{"formula": "Ga2NpF6", "space_group": "P-3m1", "property": "band gap", "method": {"name": "HSE06, without phonons or spin–orbit coupling", "program": "dft", "known_error": "We have no test on such magnets, and in our tests on four magnetic dioxides of actinides HSE06 missed the measured gap by 0.3 eV on average."}, "notes": ["Whether the gap is direct is judged in the zone of the magnetic cell, which is twice as large as the crystal's primitive cell and folds its bands.", "Spin–orbit coupling, which is left out, splits the 5f bands of neptunium, and may change this gap markedly.", "HSE06 with spin–orbit coupling isn't set up here for magnets.", "The remaining notes are on the crystal's structure and ground state.", "A partly filled 5f shell has several states in r²SCAN, and a calculation can end in one that is up to 0.1 eV per atom above the lowest, with another gap and another ranking of the magnetic orders.", "The ground state's moments on neptunium are the spins alone, without the orbital moments that spin–orbit coupling brings. The real moments on neptunium, and their order, may be quite different, or they may vanish.", "r²SCAN puts the filled 5f levels of neptunium too high and the empty ones too low, so the real gap may be much wider than r²SCAN's, as it was by 1.5 to 2 eV in our tests of three dioxides. Spin–orbit coupling, which is left out, splits the 5f bands of neptunium, and may change the band gap markedly.", "r²SCAN+rVV10 can choose the wrong magnetic order, or give one to a crystal that really has none."], "caution": "Some of these results are doubtful; see the notes after them.", "structure": {"cell": {"a": 5.827, "c": 6.071}, "sites": [["Ga", "2d", "1/3", "2/3", 0.4324], ["Np", "1a", 0, 0, 0], ["F", "6i", 0.1744, 0.8256, 0.2101]], "relaxed_in": "r²SCAN+rVV10", "starting_structure": "a calculated one from the Alexandria database"}, "values": {"band_gap_eV": 1.84, "gap_type": "direct", "least_direct_gap_eV": 1.84, "band_gap_with_spin_orbit_eV": null}, "ground_state": {"method": "r²SCAN+rVV10", "program": "dft", "energy_above_hull_meV_per_atom": 288, "band_gap_eV": 1.07, "magnetic_order": "antiferromagnetic"}, "notes_on_the_results": {"notes": ["HSE06's state is the lower of two that were found with the d or f orbitals filled differently, by 127 meV per atom."]}, "run_times": {"this_property": ["HSE06 single point with band energies (18 atoms, 36 k-points, bands at 3 k-points, spin-polarised): 9.6 min on 16 vCPUs (AMD EPYC).", "HSE06 single point with band energies (18 atoms, 36 k-points, bands at 3 k-points, spin-polarised): 1.9 min on 32 vCPUs (AMD EPYC).", "PBEsol+U single point, 6 runs (18 atoms, 9 k-points, spin-polarised): 7 to 52 s each on 4 vCPUs, summing to 2.3 min.", "PBEsol+U search for the lowest filling of the orbitals (18 atoms, 9 k-points, spin-polarised, light settings): 5.0 min on 4 vCPUs (Intel Xeon).", "Together these used 4.1 vCPU-hours."]}}